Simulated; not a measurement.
{"formula": "SrPt2ZnGa2", "space_group": "P-3m1", "property": "optical response and colour of a metal", "method": {"name": "r²SCAN", "program": "dft", "known_error": "In our tests on 21 metals, its reflectance near 633 nm missed the measured one by 4 percentage points in the median, but by 19 to 28 in copper, TiN and AuAl₂, and in an earlier test by 38 in VN."}, "notes": ["The spectrum is that of independent particles, without local fields or spin–orbit coupling. The free electrons' damping isn't calculated, but taken as 0.1 eV. The transitions between bands are smeared by 0.1 eV, and their lifetimes, which would smooth peaks and dips, are left out.", "A reflectance is a flat surface's at normal incidence, and the colour is that of its mirror reflection in daylight. They and ε are means over polarisations. The film is free-standing and has that mean ε, and the sunlight is AM1.5G. The sphere is far smaller than the wavelength, and a value for a range is a mean over photon energy. The dip is the lowest clear local minimum from 390 to 750 nm, and its place is only rough.", "The lowest plasmon is taken as the first energy at which ε₁ rises through zero with an ε₂ under 2, or under 5 if that zero is sharp. The strongest peak of energy loss can lie far higher. Over 8 eV ε₁ often grazes zero, so the plasmon can be many eV wide, and another zero could have counted. Its energy hasn't been tested against measurement."], "values": {"unscreened_plasma_energy_of_free_electrons_eV": 6.33, "least_unscreened_plasma_energy_over_polarisations_eV": 2.65, "polarisation_of_plasmon_and_onset": "across c", "lowest_plasmon_eV": 13.63, "interband_onset_eV": null, "reflectance_percent": {"450 nm": 40, "550 nm": 60, "633 nm": 68, "650 nm": 68}, "permittivity_at_633_nm": {"ε1": -2.7, "ε2": 8.2}, "dip_in_reflectance": {"wavelength_nm": 450, "reflectance_percent": 40}, "interband_ε2": {"0.5 eV": 39, "0.75 eV": 22, "1 eV": 15, "1.25 eV": 8.2, "1.5 eV": 6.4, "2 eV": 7.6, "3 eV": 11, "5 eV": 4.7}, "plasmonic_quality_−ε1/ε2_at_633_nm": 0.34, "colour_CIELAB": {"L*": 83, "a*": -4, "b*": 18, "C*": 18}, "sunlight_absorbed_by_an_opaque_piece_percent": 34, "daylight_through_a_10_nm_film_percent": 41, "width_of_hyperbolic_range_eV": 1.39, "absorption_of_a_small_sphere_in_water_um2_per_um3": {"400 to 700 nm": 25, "700 to 1350 nm": 2.3}, "mean_interband_ε2_from_800_to_2500_nm": 16}, "structure": {"cell": {"a": 4.319, "c": 7.23}, "sites": [["Sr", "1a", 0, 0, 0], ["Pt", "2d", "1/3", "2/3", 0.323], ["Zn", "1b", 0, 0, 0.5], ["Ga", "2d", "1/3", "2/3", 0.6906]], "relaxed_in": "r²SCAN", "starting_structure": "a calculated one from the Alexandria database"}, "ground_state": {"method": "r²SCAN", "program": "dft", "energy_above_hull_meV_per_atom": 27, "magnetic_order": "none"}, "notes_on_the_results": {"notes": ["The free electrons' plasma energy is 6.33 eV (7.5 across c and 2.6 along c). The plasmon is given for light polarised across c, where the crystal conducts best. That polarisation's ε₁ first rises through zero at 2.80 eV, but with an ε₂ of 5.3 that is too damped to count as a plasmon. The lowest zero that is sharp, or has little loss, is the plasmon at 13.63 eV.", "Up to 8 eV, the mean ε₂ of the transitions between bands has a local peak of 12 at 2.8 eV. For light polarised across c, the ε₂ of the transitions between bands is already over 1 at 0.3 eV, the lowest energy that is looked at, so no onset is given. A clear window, in which it stays under 1 just above the plasmon, is looked for only where the plasmon lies under 5 eV.", "At 633 nm, by axis, ε is −12 + 5.9i across c and 17 + 13i along c. Depending on the polarisation, it reflects 80% across c and 43% along c, a contrast of 37 points.", "Between 0.5 and 5 eV, a small sphere of it in water absorbs with its most prominent peak at 2.57 eV, where its cross-section for each volume is 55 μm² per μm³ and ε is −3.6 + 3.5i for the polarisation that absorbs most. By 5 eV that cross-section has risen further, to 85. The sphere's plasmon needs ε₁ near −3.5 and a small ε₂.", "From 0.82 eV to 2.21 eV the crystal is hyperbolic: ε₁ is negative for one polarisation and positive for another, and in both larger in size than ε₂. The loss matters least at 1.32 eV, where ε is −36 + 11i across c and 14 + 5.9i along c. Its lower end is set by the positive ε₁, and just beyond it ε is 6.1 + 6.4i along c. Its upper end is set by the positive ε₁, and just beyond it ε is 19 + 19i along c."]}, "run_times": {"this_property": ["r²SCAN single point with independent-particle optics (6 atoms, 600 k-points, 93 bands, k·p interpolation between the k-points): 60 s on 4 vCPUs (AMD EPYC)."]}}